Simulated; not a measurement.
{"formula": "EuYAgTe3", "space_group": "Cmcm", "property": "magnetocrystalline anisotropy and orbital moments", "method": {"name": "r²SCAN with spin–orbit coupling, by second variation with a local stand-in for r²SCAN's exchange–correlation kernel in the spins' response, and then self-consistently", "program": "dft", "known_error": "On insulators of Gd and Eu in our tests, the results that passed our checks missed the measured anisotropy by up to 0.4 meV for each such atom."}, "notes": ["These values belong to the calculated collinear order, which may well not be the real one, and another order would have others.", "The finest k-mesh has 384 points, with 195 empty bands and a smearing of 0.05 eV.", "The remaining notes are on the crystal's structure and ground state.", "r²SCAN can make the volume of a compound of divalent Eu 5% too small.", "r²SCAN puts europium's filled 4f states too high, so the real gap may be much wider than r²SCAN's.", "The ground state's two gaps alone don't show whether spin–orbit coupling has inverted the bands.", "With spin–orbit coupling a gap in r²SCAN+rVV10 is usually too narrow, unless the bands are inverted, so it needn't be nearer the real one than the gap without.", "r²SCAN+rVV10 can choose the wrong magnetic order, or give one to a crystal that really has none."], "caution": "Some of these results are doubtful; see the notes after them.", "structure": {"cell": {"a": 4.372, "b": 14.506, "c": 11.293}, "sites": [["Ag", "4c", 0, 0.4728, 0.25], ["Eu", "4c", 0, 0.7616, 0.25], ["Y", "4a", 0, 0, 0], ["Te", "4c", 0, 0.0927, 0.25], ["Te", "8f", 0, 0.355, 0.057]], "relaxed_in": "r²SCAN+rVV10", "starting_structure": "a calculated one from the Alexandria database"}, "values": {}, "ground_state": {"method": "r²SCAN+rVV10", "program": "dft", "energy_above_hull_meV_per_atom": 12, "magnetic_order": "ferromagnetic", "kind_of_order_is_decided_in_this_method": false}, "notes_on_the_results": {"notes": ["None of the figures below is given as a value, since it is an oxide, a chalcogenide or a halide of Eu with under 0.5 eV of gap in r²SCAN, which is often false, as semilocal functionals put Eu's filled f levels too high, and then spoils the anisotropy.", "Spin–orbit coupling is added to the collinear state by second variation, and then self-consistently. In r²SCAN the spin moments within atomic spheres are Eu 6.93 μB. The net spin moment gives μ₀M = 0.46 T. Without spin–orbit coupling, and on a rough k-mesh, the gap is about 0.3 eV. With the coupling, the narrowest in the self-consistent runs is 0.10 eV.", "The easiest direction comes out as b. Spins along c cost 0.013 meV per magnetic atom more, and along a, the hardest, 0.727. The barrier between the first two is K = 0.012 MJ/m³, to within about 0.015 from the k-points and their smearing.", "Orbital moments within atomic spheres, in second variation, with the spins along b and then along c, and positive where parallel to the atom's spin: Eu −0.049 and −0.051 μB.", "The remaining notes are on the crystal's structure and ground state.", "The crystal lies 12 meV per atom above another structure of this formula, one from OQMD in space group P2_1/m.", "The magnetic order is undecided, since the lowest states are too close to rank with confidence.", "The gap depends on the order: in r²SCAN+rVV10 and on the same k-points, another state, with opposed spins and no net moment, has a gap that is 0.06 eV wider."]}, "run_times": {"this_property": ["r²SCAN single point with force-theorem magnetic anisotropy (12 atoms, 48 k-points, spin-polarised): 4.1 min on 4 vCPUs (Intel Xeon).", "r²SCAN single point with force-theorem magnetic anisotropy (12 atoms, 48 k-points, 384-point k-mesh for the non-self-consistent bands, spin-polarised): 4.6 min on 16 vCPUs (Intel Xeon).", "pymatgen, Ewald sums of magnetic dipoles: 1 s on 4 vCPUs (AMD EPYC).", "r²SCAN+SOC single point, 3 runs (12 atoms, 384 k-points): 5.8 to 28 min each on 16 vCPUs, summing to 51 min.", "Together these used 15 vCPU-hours."]}}